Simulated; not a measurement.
{"formula": "LaTaSi3", "space_group": "P6_3/mmc", "property": "orbital make-up of the electronic states", "method": {"name": "r²SCAN, with Löwdin's projections of the states", "program": "our DFT code", "known_error": "In our tests on 61 crystals, our DFT code and VASP agreed within 0.05 eV on a centre and 1 point on a share nine times in ten, but another choice of orbitals often changes a share by 10 to 60% of itself, and typically moves a centre by 0.1 eV, or by 0.3 for an early metal's d and 0.7 for a metal's p."}, "notes": ["Our DFT code projects the states on free atoms' orbitals, made orthogonal by Löwdin's method, and our own script averages over energy, so counts and shares are approximate.", "A shell's centre is the mean energy of the middle 80% of its filled states, over all its element's atoms, and its marks are the means around their 10% and 90% points. Its count includes its share of the bonds, so a formally empty shell has one too.", "Energies are from the Fermi level, and states are counted down to −12 eV, or −17 for La 5d, Ta 5d and Si 3p. A shell may have gaps between its marks, so its centre is a mean and needn't be a level. Weight in a distant band can pull a mark far out, and the centre too.", "Densities of states are of both spins, and are converged to about 5%, except beside narrow peaks and in dips. Those at the Fermi level are averaged over about 0.1 eV, so beside a steep edge they take in its tail.", "The rest of the states lies in shells that aren't named, such as most elements' outer s, or in no orbital, as between the atoms. Most metals' empty p shells aren't projected on, so their neighbours' counts and shares take in part of that weight.", "The d shell of La is wide enough to take in part of the neighbours' states, so its weight in the filled states and at the Fermi level can be too high.", "The f shell of La is empty in the free atom, so its count is mixed in from other states, and its weight in the filled states and at the Fermi level depends much on the projection.", "These states are calculated without spin–orbit coupling, which would split Ta 5d."], "structure": {"cell": {"a": 6.206, "c": 5.812}, "sites": [["La", "2c", "1/3", "2/3", 0.25], ["Ta", "2a", 0, 0, 0], ["Si", "6h", 0.7962, 0.5924, 0.25]], "relaxed_in": "r²SCAN", "starting_structure": "a calculated one from the Alexandria database"}, "values": {"filled_shells": {"La 5d": {"electrons_per_atom": 2.2, "centre_eV": -3.46, "lower_mark_eV": -8.3, "upper_mark_eV": -1.1}, "La 4f": {"electrons_per_atom": 0.2, "centre_eV": -1.62, "lower_mark_eV": -5.2, "upper_mark_eV": -0.2}, "Ta 5d": {"electrons_per_atom": 4.2, "centre_eV": -2.55, "lower_mark_eV": -6.0, "upper_mark_eV": -0.6}, "Si 3p": {"electrons_per_atom": 2.8, "centre_eV": -3.35, "lower_mark_eV": -7.7, "upper_mark_eV": -1.3}}, "states_at_the_fermi_level_per_eV_per_atom": 0.48, "mean_states_per_eV_per_atom_in_ranges_from_the_fermi_level": {"−1.5 to 0 eV": 0.38, "−0.3 to 0 eV": 0.45, "0 to 0.3 eV": 0.37, "0 to 1.5 eV": 0.37}, "shares_at_the_fermi_level_percent": {"Ta 5d": 43, "Si 3p": 28, "La 5d": 13, "La 4f": 6, "the rest": 9}, "states_at_the_fermi_level_per_eV_per_atom_of_its_element": {"La 5d": 0.3, "La 4f": 0.15, "Ta 5d": 1.03, "Si 3p": 0.23}}, "ground_state": {"method": "r²SCAN", "program": "our DFT code", "energy_above_hull_meV_per_atom": 15, "magnetic_order": "none"}, "notes_on_the_results": {"notes": ["Within 1.5 eV of the Fermi level the density of states, per eV and atom and averaged over about 0.1 eV, is highest (1.25) at the lower end of that range. Within 1.5 eV of the Fermi level it is lowest (0.15) at −0.95 eV."]}, "run_times": {"this_property": ["Our DFT code, r²SCAN single point with density of states (10 atoms, 294 k-points, 12×12×12 k-mesh for the density of states): 12 s on 16 vCPUs (AMD EPYC)."]}}